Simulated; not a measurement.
{"formula": "HfP2O6F2", "space_group": "P-3m1", "property": "large polarons", "method": {"name": "r²SCAN+rVV10, by Fröhlich's model and Feynman's solution of it, from the band masses, the Born charges and the vibrations at Γ, with the response to a field in r²SCAN", "program": "dft", "known_error": "In our tests on six simple semiconductors and halides, the electrons' coupling lay within 20% of the value that follows from measurements in five (listed by Devreese, arXiv:cond-mat/0004497) and was half of it in CuCl (whose measured phonon we took from memory), and holes, edges of d or f bands and compounds of Pb, Bi or Po weren't tested."}, "notes": ["Spin–orbit coupling is left out. Where an edge is made of the levels of Hf, other than s levels, it can change that carrier's mass severalfold, and the other values change with the mass.", "Masses are in electron masses, at the polar phonons' energy from each band edge, and α is the Fröhlich coupling. The model leaves out short-range forces, which can trap a carrier whatever its α.", "The remaining notes are on the crystal's structure and ground state.", "The gap in r²SCAN+rVV10 is typically 20 to 30% too narrow, by our tests."], "caution": "Some of these results are doubtful; see the notes after them.", "structure": {"cell": {"a": 5.431, "c": 5.721}, "sites": [["Hf", "1a", 0, 0, 0], ["P", "2d", "1/3", "2/3", 0.275], ["O", "6i", 0.1788, 0.8212, 0.2051], ["F", "2d", "1/3", "2/3", 0.5457]], "relaxed_in": "r²SCAN+rVV10", "starting_structure": "a calculated one, made by putting other elements into a structure from the Materials Project or the Crystallography Open Database and relaxing it with the learned potential PET-OMat"}, "values": {"electron_frohlich_coupling": 3.54, "electron_polaron_binding_meV": 264, "electron_polaron_mass_m_e": 2.9, "hole_frohlich_coupling": 5.5, "hole_polaron_binding_meV": null, "hole_polaron_mass_m_e": null, "mean_longitudinal_polar_phonon_meV": 71}, "ground_state": {"method": "r²SCAN+rVV10", "program": "dft", "energy_above_hull_meV_per_atom": 0, "magnetic_order": "none"}, "notes_on_the_results": {"notes": ["ε∞ is 2.64 and ε₀ is 6.70, and 1/ε∞ − 1/ε₀, as a mean over directions, is 0.227. The longitudinal polar modes that screen most lie between 35 and 160 meV. One mean stands for them only roughly.", "Electrons, at Γ: the conductivity mass is 0.98, and α uses ⟨√m⟩² = 1.2. Summed over the polar modes, α is 3.54, and with a mean phonon of 71 meV the length √(ħ/2mω) is 6.8 Å. The polaron is bound by 264 meV, and its mass is 2.9. With the band's anisotropy, the coupling is taken to add to the polaron's mass as α = 4.37 would in a round band. By direction and band, the masses run from about 0.69 to 5.3 or more, so one mass stands for them only roughly.", "Holes, at Γ: the conductivity mass is 2.3, and α uses ⟨√m⟩² = 2.8. Summed over the polar modes, α is 5.50, and with a mean phonon of 71 meV the length √(ħ/2mω) is 4.4 Å. The polaron is bound by 431 meV, and its mass is 34. With the band's anisotropy, the coupling is taken to add to the polaron's mass as α = 7.01 would in a round band. By direction and band, the masses run from about 1.6 to 16 or more, so one mass stands for them only roughly. The polaron's binding and mass count as no value, since so strongly coupled a carrier may well trap itself and hop, which a large polaron's model doesn't describe.", "The lowest vibration at Γ, at 8 cm⁻¹, is too near zero to tell whether the crystal would distort."]}, "run_times": {"this_property": ["r²SCAN+rVV10 finite-difference Γ-point phonons with their ground state (11 atoms, 72 k-points): 26 s on 16 vCPUs (AMD EPYC).", "r²SCAN DFPT permittivity and Born charges with their ground state (11 atoms, 72 k-points, further k-points of its own for the field's response): 12 s on 16 vCPUs (AMD EPYC).", "r²SCAN+rVV10 single point with band energies (11 atoms, 72 k-points, bands at 56 k-points): 12 s on 4 vCPUs (AMD EPYC).", "Together these used 11 vCPU-minutes."]}}